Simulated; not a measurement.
{"formula": "RaAm(PO4)2", "space_group": "C2/c", "property": "magnetic ordering temperature, exchange couplings and magnons", "method": {"name": "r²SCAN fit to collinear orders' energies, with a classical Monte Carlo", "program": "The DFT code and UppASD 6.0.2", "known_error": "Our tests had too few crystals with such spins to give its error."}, "notes": ["These values belong to the calculated collinear order, which may well not be the real one, and another order would have others.", "The couplings are from the energies of collinear orders, with the relaxed crystal held. 16 runs were made, in cells of up to 48 atoms. The k-meshes have 30 to 60 points.", "The Curie–Weiss temperature is much rougher than an ordering temperature, and can have the wrong sign where couplings compete.", "With the same couplings, quantum spins S would have mean-field and Curie–Weiss temperatures (S + 1)/S times as large as these classical ones.", "The remaining notes are on the crystal's structure and ground state.", "Nearly all the compounds of Am and Ra from which the hull is built are copies of like elements' compounds, so a missing competing phase is likelier than usual.", "A partly filled 5f shell has several states in r²SCAN, and a calculation can end in one that is up to 0.1 eV per atom above the lowest, with another gap and another ranking of the magnetic orders. In our tests against measurement, r²SCAN bound trivalent americium too weakly, by about 0.8 eV for each Am atom, and tetravalent by 0.4. So it can make americium divalent where it really isn't.", "r²SCAN puts the filled 5f levels of americium too high and the empty ones too low, so the real gap may be much wider than r²SCAN's, as it was by 1.5 to 2 eV in our tests of three dioxides.", "r²SCAN can choose the wrong magnetic order, or give one to a crystal that really has none."], "caution": "The crystal's structure or ground state is in some doubt; see the notes after the results.", "structure": {"cell": {"a": 13.124, "b": 5.345, "c": 9.363, "beta": 103.03}, "sites": [["Ra", "4c", 0.25, 0.25, 0], ["Am", "4e", 0, 0.1924, 0.25], ["P", "8f", 0.0871, 0.2572, 0.6129], ["O", "8f", 0.0285, 0.1908, 0.9104], ["O", "8f", 0.1133, 0.4896, 0.1901], ["O", "8f", 0.1216, 0.272, 0.4652], ["O", "8f", 0.1455, 0.0398, 0.7069]], "relaxed_in": "r²SCAN", "starting_structure": "a guess, made by putting other elements into another crystal's structure, with its cell estimated from like compounds, by learned potentials and a fit to DFT's volumes"}, "values": {"curie_temperature_K": null}, "ground_state": {"method": "r²SCAN", "program": "dft", "energy_above_hull_meV_per_atom": 0, "magnetic_order": "ferromagnetic", "kind_of_order_is_decided_in_this_method": false}, "notes_on_the_results": {"notes": ["Because of the f moments of Am, none of the figures below is given as a value.", "They are fitted to E = −Σ J e·e over pairs of unit vectors, so a positive J favours parallel spins. There are 7 couplings, out to 9.4 Å, which take in those of longer bonds. Of the couplings, 1 is too small to tell from none, and taken as none. The fit has no separate term for 3 bonds within that reach, the shortest at 8.76 Å, so their couplings are either missing or taken in by others. The fit misses the energies by 0.03 meV per spin, where those energies span 3.9 meV per spin. The spins are Am 5.0 μB, by the orders' net moments. Spin–orbit coupling is left out, and the functional describes the f moments of Am badly, so what follows may be far from the truth.", "The chief couplings in meV, each with the first atom's number of such neighbours: Am–Am +0.84 (2 at 5.11 Å), +0.40 (2 at 5.35 Å), +1.00 (2 at 5.72 Å), +0.07 (4 at 7.09 Å), +0.03 (2 at 7.18 Å), +0.02 (2 at 8.57 Å).", "All of one atom's couplings add up to: Am +4.84 meV.", "In the model this order is stable against every small turn, so no spiral, canting or other order lies lower.", "In a classical Monte Carlo (UppASD) it orders at 13 K, against 19 K in mean field. The Curie–Weiss temperature is +19 K for these classical spins.", "Magnons, by UppASD's linear spin-wave theory without anisotropy: their band is 3.1 meV wide, and the stiffness D of ħω = Dq² is 8.0 meV Å², the geometric mean of three principal values that run from 3.0 to 16. That is an exchange stiffness A of 0.10 pJ/m.", "The remaining notes are on the crystal's structure and ground state.", "The ground state's moments on americium are the spins alone, without the orbital moments that spin–orbit coupling brings. The real moments on americium, and their order, may be quite different, or they may vanish.", "The magnetic order is undecided, since the lowest states are too close to rank with confidence."]}, "run_times": {"this_property": ["r²SCAN single point, 16 runs (spin-polarised): from 47 s (24 atoms, 60 k-points) to 3.0 min (48 atoms, 36 k-points) on 16 vCPUs (Intel Xeon), summing to 32 min.", "UppASD, classical Heisenberg Monte Carlo temperature scan with the model's ground state and spin waves (2 spins and 14 couplings per cell, supercells of some thousands of spins): 15 s on 16 vCPUs (Intel Xeon).", "Together these used 8.6 vCPU-hours."]}}